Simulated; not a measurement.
{"formula": "Sc2Pd9Sb", "space_group": "P4/mmm", "property": "electric field gradients and quadrupole couplings", "method": {"name": "r²SCAN", "program": "our DFT code", "known_error": "In our tests on 74 crystals, 83 quadrupole couplings of various elements lay typically 10% from the measured ones, and within 25% four times in five, though small ones can be far off."}, "notes": ["The gradients are for atoms at rest. Vzz is the tensor's principal value of largest size. A coupling is the size of eQVzz/h, for the isotope's tabulated quadrupole moment Q (Stone, IAEA, INDC(NDS)-0833, 2021). A site's number counts its element's sites in the structure's order.", "Spin–orbit coupling is left out, which can move the gradients at and beside Sb. In our tests it moved some heavy elements' by next to nothing, and Bi's in Bi₂Se₃ by over half."], "caution": "Some of these results are doubtful; see the notes after them.", "values": {"sites": {"Sc": {"Vzz_1e21_V_per_m2": 0.36, "asymmetry": 0.0, "isotope": "45Sc", "quadrupole_coupling_size_MHz": 1.89, "highest_NQR_line_MHz": 0.406}, "Pd1": {"Vzz_1e21_V_per_m2": -9.01, "asymmetry": 0.0, "isotope": "105Pd", "quadrupole_coupling_size_MHz": 144, "highest_NQR_line_MHz": 43.1}, "Pd2": {"Vzz_1e21_V_per_m2": -9.14, "asymmetry": 0.19, "isotope": "105Pd", "quadrupole_coupling_size_MHz": 146, "highest_NQR_line_MHz": 43.4}, "Pd3": {"Vzz_1e21_V_per_m2": -8.41, "asymmetry": 0.0, "isotope": "105Pd", "quadrupole_coupling_size_MHz": 134, "highest_NQR_line_MHz": 40.3}, "Pd4": {"Vzz_1e21_V_per_m2": -8.86, "asymmetry": 0.05, "isotope": "105Pd", "quadrupole_coupling_size_MHz": 141, "highest_NQR_line_MHz": 42.4}, "Sb": {"Vzz_1e21_V_per_m2": 2.56, "asymmetry": 0.0, "Vzz_axis": "along c", "isotope": "121Sb", "quadrupole_coupling_size_MHz": 33.7, "highest_NQR_line_MHz": 10.1}}}, "structure": {"cell": {"a": 3.99, "c": 11.944}, "sites": [["Sc", "2g", 0, 0, 0.3378], ["Pd", "1c", 0.5, 0.5, 0], ["Pd", "2e", 0, 0.5, 0.5], ["Pd", "2h", 0.5, 0.5, 0.3322], ["Pd", "4i", 0, 0.5, 0.1675], ["Sb", "1a", 0, 0, 0]], "relaxed_in": "r²SCAN", "starting_structure": "a calculated one from the Alexandria database"}, "ground_state": {"method": "r²SCAN", "program": "our DFT code", "energy_above_hull_meV_per_atom": 3, "magnetic_order": "none"}, "notes_on_the_results": {"notes": ["At Sb, a coarser mesh of k-points changes the gradient by 5%.", "By Löwdin's projections, Sb's p orbital along the axis of Vzz holds 1.02 electrons, and the two across it 1.04 each on average. These counts move charge from anions to cations, so they compare only between sites with like neighbours, and to about 0.03 electron. In our tests an imbalance of under 0.2 electron followed the gradient poorly.", "The gradient at Pd1, Pd2, Pd3 and Pd4 is what is left of large parts that cancel. In our repeats of gradients over 0.3 × 10²¹ V/m² that passed our other checks, our DFT code's and VASP's sizes differed by over a quarter at 3 of 36 sites of Pd and 12 of 55 of Pt.", "At Sc, Pd1, Pd2, Pd3 and Pd4, a coarser mesh of k-points may change the gradient by up to a quarter, or by 0.04 × 10²¹ V/m² where it is small."]}, "run_times": {"this_property": ["Our DFT code, r²SCAN single point with electric field gradients (12 atoms, 968 k-points): 13 s on 16 vCPUs (AMD EPYC).", "Our DFT code, r²SCAN single point with electric field gradients (12 atoms, 486 k-points): 29 s on 4 vCPUs (AMD EPYC).", "Our DFT code, r²SCAN single point (12 atoms, 486 k-points): 39 s on 4 vCPUs (AMD EPYC).", "Together these used 8.0 vCPU-minutes."]}}